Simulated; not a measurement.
{"formula": "HoNiSb", "space_group": "F-43m", "property": "infrared spectrum", "method": {"name": "r²SCAN, from the harmonic vibrations at Γ and the Born charges", "program": "our DFT code", "known_error": "In our tests of r²SCAN on 200 measured infrared and Raman lines of 41 crystals, half of the frequencies were within 1.6% and nine in ten within 7%, soft ones worst, but no intensity was compared with a measurement; none of those tests used our PAW files with 4f in the core."}, "notes": ["By symmetry, the optical modes are 2T2, seen in both Raman and infrared spectra.", "Only a few kinds of bond are examined in naming a mode's motion, so it may also stretch others.", "The lines are at their harmonic, transverse frequencies. Stability away from Γ wasn't calculated. Intensities are areas, averaged over directions and for a mole of the formula as it's written. A relative one has the largest as 100. Only the main shares of the kinetic energy are given.", "The values leave out spin–orbit coupling.", "The remaining notes are on the crystal's structure and ground state.", "Ho is calculated as trivalent, with its 4f electrons held in the core, so their moment and levels are left out. Its PAW file is pslibrary's, regenerated with an added f projector that was set by agreement with VASP.", "The ground state's values with spin–orbit coupling are our DFT code's without it, plus the changes that VASP finds in r²SCAN, since our DFT code can't add it with our PAW files that hold 4f electrons in the core."], "caution": "The crystal's structure or ground state is in some doubt; see the notes after the results.", "values": {"infrared_active_lines": 2, "strongest_line_cm-1": 177, "its_intensity_km_per_mol": 322, "total_intensity_km_per_mol": 339, "highest_polar_longitudinal_frequency_cm-1": 191, "lines": [{"frequency_cm-1": 162, "symmetry": "T2", "relative_intensity": 5, "raman_active": true, "kinetic_energy": "Sb 60%, Ho 40%"}, {"frequency_cm-1": 177, "symmetry": "T2", "relative_intensity": 100, "raman_active": true, "kinetic_energy": "Ni 83%", "motion": "stretches Ni–Sb"}]}, "structure": {"cell": {"a": 6.288}, "sites": [["Ho", "4a", 0, 0, 0], ["Ni", "4c", 0.25, 0.25, 0.25], ["Sb", "4b", 0.5, 0.5, 0.5]], "relaxed_in": "r²SCAN", "starting_structure": "a measured one from the Crystallography Open Database"}, "ground_state": {"method": "r²SCAN", "program": "our DFT code", "energy_above_hull_meV_per_atom": 0, "magnetic_order_without_4f_moments": "none"}, "notes_on_the_results": {"notes": ["The Born charges, as means over directions and each element's atoms, are 2.10 for Ho, −2.28 for Ni and 0.18 for Sb. A flat surface's strongest phonon polariton, at which the permittivity is −1, lies at 191 cm⁻¹.", "The remaining notes are on the crystal's structure and ground state.", "Without spin–orbit coupling, a narrow gap in r²SCAN of a compound of Sb, Te, Hg or Tl can be too wide as well as too narrow."]}, "run_times": {"this_property": ["Our DFT code, r²SCAN DFPT Γ-point phonons, permittivity and Born charges with their ground state (3 atoms, 7×7×7 k-mesh, 10×10×10 non-uniform k-mesh for the field's response in a reduced basis): 2.0 min on 4 vCPUs (AMD EPYC)."]}}